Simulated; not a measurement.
{"material": "amorphous SiO₂/largely crystalline HfO₂ with an oxide layer of 75% Y and 25% W", "family": "dipole layers between amorphous silica and largely crystalline hafnia", "design": {"dopant": "Y", "codopant": "W", "share": 25}, "added_cations_1e14_per_cm2": {"W": 1.81, "Y": 5.44}, "method": "Learned potentials made this structure. NEP89 quenched the two films, and PET-MAD relaxed them, and then, with every mass set to 25 u, melted the middle of the stack at 5000 K, held it at 3200 K for 4.5 ps, cooled it to 1400 K in 9 ps and then to 100 K, and relaxed it. r²SCAN at 500 eV (PAW, Γ point, dipole correction) then relaxed it for up to 12 steps, towards 0.12 eV/Å. Atoms tagged 0 stayed where the potentials put them, and those tagged 2 moved as one body. The undoped stacks' and crystalline oxides' values were calculated beforehand in the DFT code, with the same PAW files. A threshold shift is the vacuum step of a blank, which is the same stack with a layer of HfO₂, less this stack's.", "check_against_measurements": "This method missed its check: for six elements, differences between mean shifts were 0.32 V off, where 0.25 was allowed and predicting no change gives 0.44. That supports a large change's direction, and not its size. The other quantities are unchecked. No measured shift was compared for W. Measured with Y alone, in other stacks: −0.14 V for 0.1 nm of its oxide, and −0.22 V for 0.7 nm (Zheng et al., IEEE Transactions on Electron Devices, 2022).", "limits": "There is no silicon channel, gate metal or fixed charge, and the layer was put at the interface by hand. The potentials have no explicit long-range electrostatics. PET-MAD's energies favour large dipoles more than r²SCAN's do, so it probably exaggerates differences between layers. The slab's free faces can set its gap. The melt's height is fixed by an assumed volume for each oxide, which the added thickness mostly repeats.", "note": "This is one small glass. Its step scatters from glass to glass by 0.6 to 1.2 V, depending on the layer, so only the mean of many is a prediction. A state's shares are as the DFT code divides it among the atoms, and another division would give other shares.", "zero_of_the_shifts": "The blank only adds HfO₂ to HfO₂, which should shift nothing, yet its vacuum step lies 0.26 ± 0.05 V from that of the stack with no layer, for an unknown cause. So the zero of these shifts is unsure by about that much, and those from the blank were mostly more negative than the measured ones.", "threshold_shift_of_all_cells_V": {"mean": -0.401, "standard_error": 0.072, "cells": 128, "mean_from_the_stack_with_no_layer": -0.137}, "r2SCAN": {"vacuum_step_hafnia_less_silica_eV": -1.468, "slab_gap_eV": 3.329, "highest_filled_state_shares": {"O": 0.95, "Si": 0.0, "Hf": 0.04, "W": 0.0, "Y": 0.01}, "lowest_empty_state_shares": {"O": 0.4, "Si": 0.0, "Hf": 0.01, "W": 0.54, "Y": 0.04}, "threshold_shift_V": 0.04, "largest_force_left_eV_per_angstrom": 0.055, "dopants": {"W": {"effective_coordination_number": 4.76, "oxygen_bond_angstrom": 1.87, "share_of_its_oxygens_on_Si": 0.1, "share_of_its_oxygens_on_Hf": 0.4}, "Y": {"effective_coordination_number": 5.56, "oxygen_bond_angstrom": 2.281, "share_of_its_oxygens_on_Si": 0.25, "share_of_its_oxygens_on_Hf": 0.54}}, "Si_O_Si_bridges": 42, "oxygens_on_one_Si": 12, "O_O_bonds": 0}, "structure_from_the_learned_potentials": {"cell_angstrom": [10.5, 10.5, 30.0], "elements": "O Si Si Si O O O Si O O O Si Si O Si O Si Si Si O Si O O Si O O O Si Si O O O O O Si O O Si O O Si O O O O Si O O Si O O O O Si O Si O O O Si Si O O Si O O O O O O O O O O O O O O O Hf O O O Hf O O O Hf O O Hf O Hf O O O O Hf O O O Hf O O Hf O O Hf Hf Hf O O O Hf O Hf O O O O O Hf Hf Hf Hf O O O Hf Hf O O Hf O O O Hf Hf Hf O Hf O O O O W Y O Y O Y Y O O Y O W O O O O O O O O O Y", "tags": "00111100000110111001000110100110001110100111110011010100111110001101111012212111111212121221211121122221122121122121221212122111122212221121222111111111111111111111111", "positions_angstrom": [[3.377, 3.662, 6.048], [4.443, 4.417, 7.032], [6.784, 6.109, 9.23], [3.661, 0.432, 12.461], [7.681, 6.599, 13.024], [1.982, 5.955, 11.397], [4.053, 10.207, 8.496], [3.452, 9.07, 7.494], [10.32, 10.194, 5.861], [0.429, 7.787, 7.144], [9.6, 4.135, 7.359], [1.216, 9.525, 13.328], [4.877, 0.497, 9.696], [0.727, 4.237, 5.404], [3.955, 6.94, 17.636], [4.223, 10.349, 11.044], [0.815, 7.056, 11.411], [1.226, 7.245, 8.493], [0.24, 4.218, 8.478], [2.327, 3.584, 16.262], [5.361, 7.169, 6.976], [0.87, 9.965, 8.316], [9.397, 2.346, 5.37], [8.389, 5.969, 11.726], [0.785, 1.304, 10.147], [4.699, 8.564, 6.589], [8.252, 1.962, 10.766], [9.644, 3.925, 5.772], [10.428, 0.563, 8.991], [1.002, 8.108, 12.614], [9.109, 10.351, 9.614], [4.219, 6.012, 6.909], [7.773, 5.666, 8.004], [6.551, 6.678, 5.984], [0.977, 1.487, 11.751], [4.884, 2.121, 9.981], [10.066, 3.781, 9.86], [0.819, 9.331, 6.816], [5.001, 0.664, 13.348], [2.749, 7.837, 8.331], [1.814, 3.294, 6.25], [7.696, 6.662, 10.438], [0.409, 0.182, 12.514], [0.348, 7.615, 18.31], [6.012, 5.373, 14.729], [7.005, 6.647, 14.467], [6.019, 4.172, 6.639], [0.948, 5.666, 8.589], [7.828, 0.403, 10.438], [6.478, 0.222, 9.542], [9.992, 1.498, 7.738], [9.942, 6.304, 11.765], [1.41, 1.772, 5.84], [2.998, 5.118, 12.357], [2.364, 9.515, 6.365], [7.235, 5.285, 6.494], [3.995, 6.015, 13.221], [2.557, 1.623, 12.141], [0.727, 7.775, 9.962], [9.251, 3.187, 11.127], [4.723, 3.761, 10.008], [4.112, 3.984, 8.556], [5.928, 7.349, 8.504], [10.37, 1.303, 6.156], [6.002, 4.82, 9.906], [10.458, 2.717, 12.172], [1.483, 3.366, 7.848], [7.555, 10.08, 11.8], [2.813, 9.809, 13.261], [8.318, 4.346, 11.746], [3.808, 4.142, 11.28], [8.346, 4.826, 5.378], [9.108, 8.724, 16.47], [3.436, 5.388, 22.812], [10.435, 0.137, 22.809], [1.624, 1.342, 20.988], [6.934, 7.916, 22.622], [3.45, 7.8, 18.928], [3.481, 2.208, 18.256], [3.272, 8.871, 20.567], [3.837, 5.42, 18.24], [2.176, 3.912, 20.458], [0.044, 2.476, 19.319], [10.436, 3.914, 24.198], [1.914, 6.678, 20.98], [8.684, 2.621, 24.569], [8.429, 3.825, 20.096], [1.685, 1.251, 23.092], [0.682, 1.754, 15.702], [5.184, 7.873, 24.577], [3.436, 3.913, 24.194], [7.717, 0.314, 14.636], [5.187, 1.25, 23.092], [10.424, 5.509, 19.659], [3.649, 0.072, 19.847], [4.865, 3.892, 20.373], [3.434, 2.662, 22.608], [6.572, 9.947, 13.475], [6.772, 1.943, 18.9], [1.689, 5.061, 24.628], [3.435, 0.135, 22.806], [8.685, 6.506, 23.109], [1.684, 2.62, 24.562], [5.105, 6.604, 20.93], [8.749, 2.811, 18.263], [8.686, 10.317, 24.626], [10.436, 5.39, 22.816], [6.912, 7.422, 20.422], [10.434, 9.17, 24.204], [3.463, 2.066, 20.338], [3.495, 0.962, 15.935], [5.185, 2.619, 24.564], [10.428, 2.666, 22.61], [0.135, 3.87, 20.662], [5.186, 5.06, 24.627], [0.05, 7.561, 20.268], [10.426, 7.917, 22.623], [8.682, 7.874, 24.584], [8.709, 6.823, 21.057], [6.934, 2.664, 22.609], [5.292, 1.477, 21.069], [8.685, 1.254, 23.094], [7.673, 0.007, 19.515], [5.187, 6.502, 23.105], [6.937, 3.913, 24.197], [8.373, 1.264, 20.923], [6.677, 10.099, 17.546], [9.919, 3.855, 17.088], [7.187, 8.278, 16.902], [3.435, 9.169, 24.201], [6.937, 5.389, 22.814], [1.686, 10.316, 24.622], [0.334, 0.395, 19.612], [5.184, 10.316, 24.623], [1.682, 7.874, 24.576], [8.687, 5.062, 24.63], [6.65, 2.981, 20.625], [3.491, 5.425, 20.181], [6.935, 9.168, 24.203], [9.165, 0.772, 18.144], [1.685, 6.503, 23.106], [6.936, 0.136, 22.809], [3.433, 7.914, 22.62], [6.329, 9.236, 20.237], [6.471, 8.193, 14.642], [7.13, 4.105, 15.878], [9.45, 5.958, 17.594], [5.398, 3.355, 15.865], [5.522, 1.474, 17.089], [1.357, 9.229, 20.421], [9.436, 0.275, 15.909], [1.006, 7.928, 16.294], [7.612, 2.315, 16.456], [1.39, 0.477, 17.894], [0.347, 4.022, 15.038], [0.667, 9.532, 14.832], [2.231, 1.814, 16.793], [8.45, 3.993, 14.681], [5.428, 7.322, 17.195], [9.362, 9.416, 19.961], [7.885, 6.383, 15.819], [7.454, 4.564, 17.61], [2.19, 4.339, 13.587], [7.747, 7.328, 18.583], [3.026, 6.962, 16.303], [0.267, 6.047, 15.776], [3.77, 5.053, 15.146]]}, "structure_after_r2SCAN": {"cell_angstrom": [10.5, 10.5, 30.0], "elements": "O Si Si Si O O O Si O O O Si Si O Si O Si Si Si O Si O O Si O O O Si Si O O O O O Si O O Si O O Si O O O O Si O O Si O O O O Si O Si O O O Si Si O O Si O O O O O O O O O O O O O O O Hf O O O Hf O O O Hf O O Hf O Hf O O O O Hf O O O Hf O O Hf O O Hf Hf Hf O O O Hf O Hf O O O O O Hf Hf Hf Hf O O O Hf Hf O O Hf O O O Hf Hf Hf O Hf O O O O W Y O Y O Y Y O O Y O W O O O O O O O O O Y", "tags": "00111100000110111001000110100110001110100111110011010100111110001101111012212111111212121221211121122221122121122121221212122111122212221121222111111111111111111111111", "positions_angstrom": [[3.377, 3.662, 6.048], [4.443, 4.417, 7.032], [6.801, 6.122, 9.229], [3.644, 0.372, 12.412], [7.997, 6.669, 13.001], [2.186, 6.129, 11.431], [4.053, 10.207, 8.496], [3.452, 9.07, 7.494], [10.32, 10.194, 5.861], [0.429, 7.787, 7.144], [9.6, 4.135, 7.359], [1.162, 9.51, 13.232], [4.908, 0.502, 9.666], [0.727, 4.237, 5.404], [4.226, 7.033, 17.531], [4.239, 10.36, 10.996], [0.869, 7.043, 11.385], [1.226, 7.245, 8.493], [0.24, 4.218, 8.478], [2.645, 3.63, 16.191], [5.361, 7.169, 6.976], [0.87, 9.965, 8.316], [9.397, 2.346, 5.37], [8.504, 5.938, 11.664], [0.817, 1.33, 10.104], [4.699, 8.564, 6.589], [8.251, 1.96, 10.759], [9.644, 3.925, 5.772], [10.428, 0.563, 8.991], [0.793, 8.066, 12.634], [9.127, 10.342, 9.63], [4.219, 6.012, 6.909], [7.773, 5.666, 8.004], [6.551, 6.678, 5.984], [0.983, 1.485, 11.709], [4.939, 2.126, 9.95], [10.051, 3.76, 9.84], [0.819, 9.331, 6.816], [4.95, 0.585, 13.344], [2.749, 7.837, 8.331], [1.814, 3.294, 6.25], [7.733, 6.659, 10.434], [0.372, 0.162, 12.405], [0.63, 7.76, 18.239], [6.308, 5.39, 14.64], [7.268, 6.689, 14.415], [6.019, 4.172, 6.639], [0.948, 5.666, 8.589], [7.844, 0.401, 10.444], [6.506, 0.198, 9.538], [9.992, 1.498, 7.738], [10.09, 6.089, 11.563], [1.41, 1.772, 5.84], [3.176, 5.206, 12.342], [2.364, 9.515, 6.365], [7.235, 5.285, 6.494], [4.265, 6.031, 13.166], [2.551, 1.593, 12.151], [0.757, 7.8, 9.959], [9.252, 3.18, 11.12], [4.768, 3.763, 9.987], [4.112, 3.984, 8.556], [5.928, 7.349, 8.504], [10.37, 1.303, 6.156], [6.034, 4.822, 9.879], [10.475, 2.711, 12.144], [1.483, 3.366, 7.848], [7.588, 10.124, 11.837], [2.768, 9.679, 13.064], [8.3, 4.33, 11.727], [3.864, 4.159, 11.259], [8.346, 4.826, 5.378], [9.34, 8.833, 16.396], [3.834, 5.516, 22.734], [10.833, 0.265, 22.731], [2.009, 1.46, 20.915], [7.332, 8.044, 22.543], [3.777, 7.879, 18.848], [3.824, 2.305, 18.186], [3.645, 8.967, 20.487], [4.161, 5.508, 18.125], [2.555, 4.025, 20.372], [0.412, 2.58, 19.246], [10.834, 4.042, 24.119], [2.308, 6.805, 20.907], [9.082, 2.748, 24.491], [8.797, 3.944, 20.026], [2.083, 1.379, 23.013], [0.934, 1.813, 15.745], [5.582, 8.001, 24.499], [3.834, 4.041, 24.116], [7.607, 0.353, 14.766], [5.585, 1.378, 23.013], [10.826, 5.623, 19.6], [4.037, 0.166, 19.786], [5.233, 4.013, 20.273], [3.832, 2.79, 22.53], [6.588, 9.968, 13.494], [7.133, 2.042, 18.831], [2.087, 5.189, 24.55], [3.833, 0.263, 22.728], [9.083, 6.634, 23.03], [2.082, 2.748, 24.484], [5.485, 6.707, 20.85], [9.107, 2.89, 18.215], [9.084, 10.445, 24.547], [10.834, 5.518, 22.738], [7.287, 7.524, 20.366], [10.832, 9.298, 24.126], [3.842, 2.162, 20.246], [3.787, 0.987, 15.907], [5.583, 2.747, 24.485], [10.826, 2.794, 22.532], [0.52, 3.973, 20.587], [5.584, 5.188, 24.549], [0.427, 7.668, 20.204], [10.824, 8.045, 22.544], [9.081, 8.002, 24.505], [9.095, 6.927, 20.982], [7.332, 2.792, 22.531], [5.69, 1.596, 20.988], [9.083, 1.381, 23.016], [8.012, 0.108, 19.478], [5.586, 6.63, 23.027], [7.335, 4.04, 24.118], [8.793, 1.383, 20.842], [7.016, 10.169, 17.555], [10.248, 3.994, 17.087], [7.452, 8.363, 16.832], [3.833, 9.297, 24.122], [7.335, 5.517, 22.735], [2.084, 10.444, 24.544], [0.658, 0.497, 19.598], [5.582, 10.443, 24.545], [2.081, 8.002, 24.497], [9.085, 5.19, 24.551], [7.011, 3.113, 20.54], [3.859, 5.535, 20.078], [7.334, 9.296, 24.125], [9.514, 0.846, 18.1], [2.084, 6.631, 23.027], [7.334, 0.263, 22.731], [3.831, 8.041, 22.542], [6.681, 9.327, 20.202], [6.683, 8.206, 14.59], [7.462, 4.188, 15.823], [9.749, 6.066, 17.583], [5.751, 3.399, 15.828], [5.891, 1.51, 16.991], [1.727, 9.34, 20.356], [9.551, 0.407, 15.851], [1.247, 8.067, 16.216], [8.018, 2.386, 16.4], [1.756, 0.554, 17.909], [0.636, 4.123, 15.057], [0.745, 9.656, 14.764], [2.535, 1.867, 16.766], [8.785, 4.059, 14.63], [5.677, 7.436, 17.045], [9.692, 9.505, 19.925], [8.134, 6.416, 15.775], [7.755, 4.621, 17.565], [2.371, 4.461, 13.574], [8.011, 7.399, 18.496], [3.263, 7.041, 16.224], [0.51, 6.174, 15.751], [4.058, 5.108, 15.112]]}, "run_times": ["melt and quench of 2 cells with the learned potential PET-MAD, 64 runs (167 atoms): 2,083 to 6,681 s each on 4 vCPUs (AMD EPYC, Intel Xeon).", "r²SCAN relaxation, 128 runs (167 atoms): 107 to 625 s each on 16 vCPUs (AMD EPYC, Intel Xeon).", "HSE06 single point, 4 runs (167 atoms): 434 to 575 s each on 16 vCPUs (AMD EPYC)."]}